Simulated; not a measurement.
{"formula": "MoCrSi4", "space_group": "P4/mmm", "property": "plasma frequency and Fermi velocity", "method": {"name": "r²SCAN", "program": "The DFT code and BoltzTraP2 26.3.1", "known_error": "In our tests on 28 metals, its plasma frequencies missed the measured ones by 13% in the median and were mostly too high, most of all in the magnets Fe and FeSn, at 1.7 and 2.6 times the measured."}, "notes": ["BoltzTraP2 interpolated the bands from 252 irreducible k-points. The sums over the Fermi surface are at 300 K, without spin–orbit coupling. The plasma frequency is Drude's, unscreened. All electrons are taken to have one mean free path λ, which isn't calculated. Correlations that make electrons heavier are left out.", "The remaining notes are on the crystal's structure and ground state.", "r²SCAN puts the magnetic metals Cr, Fe and Co too low in energy beside many of their compounds, so one that has been made can seem unstable, most of all where that element is among its competing phases."], "structure": {"cell": {"a": 3.136, "c": 7.646}, "sites": [["Mo", "1a", 0, 0, 0], ["Cr", "1d", 0.5, 0.5, 0.5], ["Si", "2g", 0, 0, 0.3426], ["Si", "2h", 0.5, 0.5, 0.1721]], "relaxed_in": "r²SCAN", "starting_structure": "a calculated one from the Open Quantum Materials Database"}, "values": {"plasma_frequency_eV": 1.85, "rms_fermi_velocity_1e5_m_per_s": 5.26, "resistivity_times_mean_free_path_1e-16_ohm_m2": 77.4, "lowest_plasma_frequency_eV": 1.66, "highest_plasma_frequency_eV": 2.19, "resistivity_times_mean_free_path_along_best_axis_1e-16_ohm_m2": 54.0, "resistivity_times_mean_free_path_along_worst_axis_1e-16_ohm_m2": 98.9}, "ground_state": {"method": "r²SCAN", "program": "dft", "energy_above_hull_meV_per_atom": 21, "magnetic_order": "none"}, "notes_on_the_results": {"notes": ["The plasma frequency is 1.66 eV in the ab plane and 2.19 along c, with a root mean square of 1.85. On their own k-mesh, these sums have 0.060 states per eV and atom at the Fermi level.", "The resistivity times λ is 98.9 × 10⁻¹⁶ Ω m² in the ab plane and 54.0 along c, with a harmonic mean of 77.4."]}, "run_times": {"this_property": ["r²SCAN single point with band energies, 3 runs (6 atoms, 588 k-points): from 8 s (bands at 105 k-points) to 8 s (bands at 320 k-points) on 4 vCPUs (AMD EPYC), summing to 24 s.", "BoltzTraP2, band interpolation and Boltzmann transport, 2 runs (6 atoms, 3 bands): 4 s (105 irreducible k-points) and 4 s (252 irreducible k-points) on 4 vCPUs (AMD EPYC).", "Together these used 2.1 vCPU-minutes."]}}